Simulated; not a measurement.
{"formula": "Cr5Co6Ru", "space_group": "Cmmm", "property": "Bader charges", "method": {"name": "r²SCAN, with Bader's analysis of the density", "program": "our DFT code", "known_error": "In our tests on over 100 crystals, our DFT code's and VASP's mean charges of an element differed by 0.01 e in the median, and by about 0.3 e at most, in perchlorates, where our DFT code's match a calculation with all the electrons."}, "notes": ["Sites are numbered by element in the order of the structure's list, and are given only where an element's atoms differ by 0.05 e or more.", "A Bader charge is not an oxidation state: in a salt it's usually smaller, and in an alloy it also counts how the atoms share the space.", "Our own script averages the atoms' charges, and gives any maximum of the density on a bond between two like atoms of a non-metal or metalloid to those atoms.", "Electrons between the atoms, as in an electride, count as an atom's unless the density has a maximum there.", "The remaining notes are on the crystal's structure and ground state.", "r²SCAN puts the magnetic metals Cr, Fe and Co too low in energy beside many of their compounds, so one that has been made can seem unstable, most of all where that element is among its competing phases.", "r²SCAN can give a metal moments that are too large, or that the real one lacks, and can choose the wrong order."], "caution": "The crystal's structure or ground state is in some doubt; see the notes after the results.", "values": {"mean_charges_e": {"Cr": 0.66, "Co": -0.47, "Ru": -0.48}, "charges_of_unlike_sites_e": {"Co1": -0.38, "Co2": -0.51}, "mean_basin_volumes_Å3": {"Cr": 10.3, "Co": 12.3, "Ru": 15.3}}, "structure": {"cell": {"a": 4.048, "b": 12.141, "c": 5.721}, "sites": [["Cr", "2a", 0, 0, 0], ["Cr", "4i", 0, 0.3323, 0], ["Cr", "4j", 0, 0.3306, 0.5], ["Co", "4l", 0, 0.5, 0.2483], ["Co", "8n", 0, 0.1666, 0.2477], ["Ru", "2d", 0, 0, 0.5]], "relaxed_in": "r²SCAN", "starting_structure": "a calculated one from the Alexandria database"}, "ground_state": {"method": "r²SCAN", "program": "our DFT code", "energy_above_hull_meV_per_atom": 181, "magnetic_order": "ferromagnetic"}, "notes_on_the_results": {"notes": ["The remaining notes are on the crystal's structure and ground state.", "The crystal's relaxation moved far from the starting structure.", "The crystal's relaxation began in space group P2/m with 12 atoms in the primitive cell, and ended within 0.03 Å of the higher symmetry of space group Cmmm.", "The ground state leaves out spin–orbit coupling, which is strong on Ru, and can change or remove the moments, and with them the order and any gap."]}, "run_times": {"this_property": ["Our DFT code, r²SCAN single point with Bader charges (12 atoms, 600 k-points, spin-polarised): 2.0 min on 16 vCPUs (Intel Xeon)."]}}